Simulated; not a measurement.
{"fragment": "CH3NC", "formula": "C2H3N", "face": "Rh(111)", "about": "Part of a network of reactions for the thermal atomic layer deposition of Rh on itself. The slab was cut from the crystal at rev-vdW-DF2's lattice (a = 3.811 Å), and is 6.6 Å thick, with its lowest 50% of atoms held. In rev-vdW-DF2's tests of this slab with Cl, CO and an adatom, a finer k-mesh than the energies' moved an energy of adsorption by up to 0.01 eV (0.6%), a wider cell (where the site was the same) by 0.04 eV (2.1%), and more held layers by 0.06 eV (3.0%), where the percentages are of those energies' mean size. The clean slab has no moment in rev-vdW-DF2, but r²SCAN+rVV10 has a magnetic state that is 3 meV an atom lower, which isn't used.", "method": "Plane-wave PAW DFT. rev-vdW-DF2 made the structures and vibrations, from starts that learned potentials proposed, and r²SCAN+rVV10, optB88-vdW and RPBE are single points on those structures. optB88-vdW is close kin to rev-vdW-DF2, so their agreement shows little, and RPBE has no dispersion, so it binds large fragments too weakly. A star marks what is adsorbed. Each fragment is alone in its cell on a clean face, where a film that grows is crowded and rough. Energies are electronic, with no zero-point energy unless they say so. The slab is Rh64, with its lowest 32 atoms held, in a cell of 1.01 nm² by 25 Å, with a dipole correction. Its k-mesh is 2×2 shifted for structures and 3×3 shifted for energies, which are extrapolated from a Gaussian smearing of 0.2 eV. Each energy had a search for lower electronic states. rev-vdW-DF2's also tested for a magnet, and the other methods have spin only where it found one. Free molecules and solids were relaxed in rev-vdW-DF2 too, in cells and meshes of their own, and each method has one cutoff for them and the slab. Atoms count as bonded within 1.22 times the sum of their covalent radii plus 0.1 Å, and hollows of different stacking aren't told apart. Wavenumbers are with the slab held still, so by the reduced mass the stretch of a bond to one of its atoms is too low, by up to about half where that atom is much the lighter.", "search": "The learned potential PET-MAD relaxed 112 starts, which were made by docking it at random sites. It then tried 64 changes to the lowest. Another learned potential relaxed 144 more starts. DFT relaxed 5 of the proposed structures.", "known_errors": ["Against 9 binding energies of H, O and small molecules on Ru, Rh and Ir, derived from measurements, the mean absolute error was 0.33 eV (29% of the mean size) in rev-vdW-DF2, 0.49 (43%) in r²SCAN+rVV10, 0.33 (29%) in optB88-vdW and 0.29 (25%) in RPBE. In rev-vdW-DF2, all of them were too strong. RPBE's error is mostly that of NH₃ and two alkanes, which it binds too weakly or not at all. In rev-vdW-DF2, 7 differences between them of over 0.2 eV (0.61 on average) were 25% off, and 100% had the right sign. So rev-vdW-DF2 missed our pass mark (0.2 eV and 25%, with differences under 50% off and 85% right in sign). Trends between faces are barely tested. No measured case had a halogen, a precursor or a large ligand, or was on Mo or a compound.", "A random 75 early fragments were searched again, about three times as hard and from another seed. In rev-vdW-DF2 that found a state over 0.1 eV lower (3% of a mean formation energy) in 6 of them, by at most 0.8 eV. The larger ones among them had had about 50 to 65 starts on PET-MAD, where later ones have 112."], "formation_energy_eV": {"reaction": "2 CH4(g) + NH3(g) → CH3NC* + 4 H2(g)", "rev-vdW-DF2": 2.12, "r²SCAN+rVV10": 2.4, "optB88-vdW": 2.09, "RPBE": 2.98, "range": "0.89 eV, 37% of their mean size (0.31 eV without RPBE)", "signs": "agree"}, "in_rev-vdW-DF2": {"bonded": "C to 3 Rh", "bonds_to_the_slab_Å": {"C1–Rh(s)": [2.04, 2.06, 2.12]}, "own_bonds_Å": {"C1–N2": 1.24, "N2–C3": 1.44, "C3–H4": 1.1, "C3–H5": 1.1, "C3–H6": 1.1}, "bader_charge_e": -0.21, "bader_charges_e": {"C1": 0.49, "N2": -1.2, "C3": 0.39, "H4": 0.04, "H5": 0.04, "H6": 0.03}, "work_function_eV": {"clean": 5.43, "with_it": 4.91}, "d_band_centre_of_the_bonded_atoms_when_clean_eV": -1.77, "largest_move_of_a_slab_atom_Å": 0.09, "wavenumbers_cm-1": "45 71 94 114 193 264 300 429 948 1058 1098 1373 1416 1434 1710 2905 2976 3017", "poses_and_their_eV_above_it_on_the_structures_mesh": [["C to 3 Rh", 0.0], ["C to 1 Rh", 0.24]], "structure_Å": "C1 0.00 0.00 1.40; N2 -0.02 0.17 2.62; C3 0.99 0.36 3.63; H4 1.20 -0.60 4.12; H5 0.63 1.06 4.39; H6 1.92 0.74 3.18; Rh(s) 1.38 -0.76 0.06; Rh(s) -0.01 1.64 0.05; Rh(s) -1.38 -0.74 0.09"}, "run_times": ["a search for a fragment's poses with the learned potential PET-MAD (70 atoms): 338 s on 16 vCPUs (AMD EPYC).", "relaxations with a learned potential, and not DFT (70 atoms): 20 s on one shared H100.", "rev-vdW-DF2 relaxation of a slab, 6 runs (64 to 70 atoms): 27 to 360 s each on 16 vCPUs (AMD EPYC).", "rev-vdW-DF2 single point on a slab, with a search for lower electronic states, 3 runs (64 to 70 atoms): 18 to 616 s each on 16 vCPUs (AMD EPYC, Intel Xeon).", "r²SCAN+rVV10 single point on a slab, with a search for lower electronic states, 2 runs (64 to 70 atoms): 101 to 293 s each on 16 vCPUs (AMD EPYC).", "optB88-vdW single point on a slab, with a search for lower electronic states, 2 runs (64 to 70 atoms): 40 to 84 s each on 16 vCPUs (AMD EPYC).", "RPBE single point on a slab, with a search for lower electronic states, 2 runs (64 to 70 atoms): 29 to 55 s each on 16 vCPUs (AMD EPYC).", "rev-vdW-DF2 force constants of an adsorbate by finite differences in the DFT code (70 atoms): 726 s on 16 vCPUs (AMD EPYC)."]}